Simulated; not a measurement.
{"material": "Im-3m Mo(111) on R-3c Ti₂O₃(0001)", "family": "joints between two conductors", "design": {"substrate": "Ti2O3", "film": "Mo", "fit": 1}, "method": "One abrupt interface between two stoichiometric slabs in vacuum, at 0 K, with the film strained to the substrate. Indices are on the axes of each space group's standard setting. Each crystal was relaxed beforehand in r²SCAN+rVV10 in VASP. The learned potential PET-MAD ranked its faces and endings, and with D3 chose the arrangement, and but for magnetic metals and some other magnets set the film's thinning and inner displacements and each slab's far face, which DFT holds as they are. r²SCAN+rVV10 in our DFT code (PAW, 480 eV, dipole correction) relaxed up to 6 Å on each side of the interface, and the same atoms of each slab alone, for up to three pairs of endings. The values are those of the pair with the highest work of separation less the cost of its two cuts, which is the potential's less what the bare slabs gain in DFT.", "check_against_measurements": {"summary": "The works were compared with published values for 30 pairs. The 6 pairs of solid elements, whose values rest on estimated surface energies, were 0.27 J/m² off (root mean square), but the 24 of a metal on a carbide, nitride or boride, mostly measured as liquid drops and then raised by 28% (the median by which the solid metals' calculated surface energies exceed their liquids' measured surface tensions), were 1.3 J/m² too high on average, and their differences hardly beat predicting none (1.15 against 1.26 J/m²). The work functions of 41 faces, nearly all of elements, were 0.31 eV off, and 0.11 eV too low on average. Works between other compounds, and the distance, are unchecked. About a fifth of the library was added after this comparison: most of its magnets, ordered alloys and semimetals, every crystal of over 24 atoms, and those with Pr, Nd or a noble gas.", "properties": {"work of separation": {"bar": "missed, with an error in a change of 1.18 J/m², against a bar of 0.45 and 1.44 for predicting no change", "least_change_taken_as_resolved": "1.45 J/m²"}, "contact potential": {"bar": "missed, with an error in a change of 0.41 eV, against a bar of 0.30 and 0.82 for predicting no change", "least_change_taken_as_resolved": "0.45 eV"}}}, "warnings": ["Nothing tests how far the two crystals would react in time, or whether this interface could be grown. Other faces, endings or oxygen contents can give very different values."], "caution": "Some of these results are doubtful; see the notes after them.", "substrate": {"formula": "Ti2O3", "space_group": "R-3c", "lattice_lengths_A": [5.09, 5.09, 13.769], "face": "(0001)", "cells_in_the_ending": 1, "outer_planes_before_relaxing": "Ti, O₃ at 1.0 Å, Ti at 2.0 Å, Ti at 2.3 Å", "on_the_relaxed_bare_face": "each element's outermost atom lies at a depth of 0.0 Å for Ti and 0.5 Å for O", "bare_work_function_eV": 3.51}, "film": {"formula": "Mo", "space_group": "Im-3m", "lattice_lengths_A": [3.149, 3.149, 3.149], "face": "(111)", "cells_in_the_ending": 1, "outer_planes_before_relaxing": "Mo, Mo at 0.9 Å, Mo at 1.8 Å, Mo at 2.7 Å", "note": "The lattice lengths are the unstrained crystal's, and the bare levels the strained film's.", "bare_work_function_eV": 4.0}, "fit": "4 cells of Mo(111) on 3 of Ti₂O₃(0001), with [1-10] along [10-10], in 67.3 Å² and 142 atoms; the film is strained by −1.0% and −1.0% in the plane and +0.9% along its normal", "values": {"work_of_separation_J_per_m2": 2.79, "shortest_distance_across_A": 2.15, "contact_potential_eV": 0.48}, "standard_errors": {}, "definitions": {"work_of_separation_J_per_m2": "The energy to part the interface into two relaxed slabs, with the film still strained.", "shortest_distance_across_A": "The shortest distance between an atom of the substrate and one of the film.", "contact_potential_eV": "The film's work function less the substrate's, on the bare faces that join."}, "search": ["the learned potential PET-MAD, with D3's dispersion, relaxed 32 placings, and has a work of separation of 2.89 J/m² for this one", "Ti₂O₃ ends, before relaxing and in one cell of its face, in Ti, O₃ at 1.0 Å, Ti at 2.0 Å, Ti at 2.3 Å"], "other_endings": [], "bonding": "shortest distance across 2.15 Å (Mo–O, the film's atom first); contacts within 1.17 times their covalent radii and 0.7 Å of both atoms' shortest: Mo–O 5.9 per nm² at 2.15–2.18 Å, Mo–Ti 17.8 per nm² at 2.59–3.37 Å", "structure": {"cell_A": [[0.0, 8.816, 0.0], [-7.635, -4.408, 0.0], [0.0, 0.0, 38.4]], "symbols": "Ti O O O Ti Ti O O O Ti Ti O O O Ti Ti O O O Ti Ti O O O Ti Ti O O O Ti Ti O O O Ti Ti O O O Ti Ti O O O Ti Ti O O O Ti Ti O O O Ti Ti O O O Ti Ti O O O Ti Ti O O O Ti Ti O O O Ti Ti O O O Ti Ti O O O Ti Ti O O O Ti Mo Mo Mo Mo Mo Mo Mo Mo Mo Mo Mo Mo Mo Mo Mo Mo Mo Mo Mo Mo Mo Mo Mo Mo Mo Mo Mo Mo Mo Mo Mo Mo Mo Mo Mo Mo Mo Mo Mo Mo Mo Mo Mo Mo Mo Mo Mo Mo Mo Mo Mo Mo", "substrate_atoms": 90, "positions_from_the_learned_potential_A": [[-2.54, 1.47, 6.91], [-5.89, 1.52, 7.41], [-3.46, 2.95, 7.4], [-5.92, 4.35, 7.41], [-7.63, 4.4, 8.45], [-5.09, 2.94, 8.59], [-4.29, 1.44, 9.68], [-1.64, -0.03, 9.69], [-1.7, 3.0, 9.69], [-2.55, 1.47, 10.7], [-0.0, 8.81, 10.97], [-3.35, 0.08, 11.99], [-0.94, 1.47, 11.99], [-3.35, 2.86, 11.99], [-5.09, 2.94, 12.98], [-2.54, 1.47, 13.3], [-4.29, 4.33, 14.29], [-6.69, 2.94, 14.29], [-4.29, 1.55, 14.29], [-7.62, 4.41, 15.25], [-5.07, 2.95, 15.62], [-3.33, 3.03, 16.59], [-3.51, 0.02, 16.62], [-0.87, 1.42, 16.55], [-2.48, 1.33, 17.75], [-7.63, -4.27, 17.81], [-1.89, 2.91, 18.92], [-4.16, 1.46, 18.8], [-1.7, -0.0, 18.86], [-5.17, 2.97, 19.29], [-5.09, 5.88, 6.91], [-0.8, 1.52, 7.41], [-6.0, -1.46, 7.4], [-0.83, 4.35, 7.41], [-2.54, 4.4, 8.45], [-7.63, -1.47, 8.59], [-6.84, -2.97, 9.68], [-4.19, 4.37, 9.69], [-4.24, -1.41, 9.69], [-5.09, 5.87, 10.7], [-2.55, 4.41, 10.97], [-5.89, 4.49, 11.99], [-3.49, 5.88, 11.99], [-5.89, -1.55, 11.99], [-0.0, 2.94, 12.98], [-5.09, -2.94, 13.3], [-6.83, -0.08, 14.29], [-1.6, 2.94, 14.29], [-6.83, -2.86, 14.29], [-2.57, 4.38, 15.28], [-7.62, -1.48, 15.58], [-5.87, -1.37, 16.63], [-6.0, 4.48, 16.53], [-3.39, 5.8, 16.58], [-5.1, -2.87, 17.73], [-2.52, 4.53, 17.92], [-4.3, -1.51, 18.97], [-6.75, -2.85, 18.91], [-4.25, 4.52, 18.79], [-0.15, 3.0, 19.89], [-7.63, 1.47, 6.91], [-3.35, 5.92, 7.41], [-0.91, 7.35, 7.4], [-3.37, -0.06, 7.41], [-5.09, -0.01, 8.45], [-2.54, -1.47, 8.59], [-1.75, 5.85, 9.68], [-6.74, -0.03, 9.69], [-6.79, 3.0, 9.69], [-0.0, 5.87, 10.7], [-5.09, -0.0, 10.97], [-0.8, 4.49, 11.99], [-6.03, 1.47, 11.99], [-0.8, 7.26, 11.99], [-2.54, -1.47, 12.98], [-0.0, 5.88, 13.3], [-1.74, -0.08, 14.29], [-4.15, -1.47, 14.29], [-1.74, 5.96, 14.29], [-5.09, 0.0, 15.28], [-2.56, -1.47, 15.6], [-0.78, 7.42, 16.5], [-0.97, 4.38, 16.57], [-5.9, 1.35, 16.55], [-0.05, 5.83, 17.49], [-5.06, -0.07, 18.0], [-6.87, 2.86, 18.52], [-1.57, 5.93, 18.77], [-6.83, 0.14, 18.88], [-0.65, 7.36, 19.98], [-2.92, -1.44, 31.49], [-0.38, 7.37, 30.77], [-1.66, 0.76, 30.02], [-2.93, -1.44, 29.02], [-0.38, 7.38, 28.11], [-1.66, 0.76, 27.22], [-2.93, -1.44, 26.26], [-0.39, 7.38, 25.34], [-1.66, 0.76, 24.4], [-2.92, -1.44, 23.48], [-0.41, 7.38, 22.66], [-1.62, 0.76, 21.71], [-3.11, -1.44, 20.74], [-2.92, 2.96, 31.49], [-0.38, 2.96, 30.77], [-1.66, 5.17, 30.02], [-2.93, 2.97, 29.02], [-0.38, 2.97, 28.11], [-1.66, 5.17, 27.22], [-2.93, 2.97, 26.26], [-0.39, 2.97, 25.34], [-1.67, 5.17, 24.4], [-2.92, 2.97, 23.5], [-0.37, 2.97, 22.63], [-1.64, 5.17, 21.7], [-2.83, 2.93, 20.91], [-6.74, -3.65, 31.49], [-4.2, 5.17, 30.77], [-5.47, -1.44, 30.02], [-6.75, -3.65, 29.02], [-4.2, 5.17, 28.11], [-5.47, -1.44, 27.22], [-6.75, -3.64, 26.26], [-4.2, 5.17, 25.32], [-5.46, -1.44, 24.42], [-6.75, -3.64, 23.54], [-4.17, 5.16, 22.57], [-5.46, -1.43, 21.8], [-6.7, -3.64, 20.93], [-6.74, 0.76, 31.49], [-4.2, 0.76, 30.77], [-5.47, 2.97, 30.02], [-6.75, 0.76, 29.02], [-4.2, 0.76, 28.11], [-5.47, 2.97, 27.22], [-6.75, 0.77, 26.26], [-4.2, 0.76, 25.32], [-5.47, 2.97, 24.47], [-6.76, 0.76, 23.55], [-4.17, 0.77, 22.58], [-5.49, 2.97, 21.8], [-6.69, 0.76, 20.96]], "relaxed_positions_A": [[-2.54, 1.47, 6.91], [-5.89, 1.52, 7.41], [-3.46, 2.95, 7.4], [-5.92, 4.35, 7.41], [-7.63, 4.4, 8.45], [-5.09, 2.94, 8.59], [-4.29, 1.44, 9.68], [-1.64, -0.03, 9.69], [-1.7, 3.0, 9.69], [-2.55, 1.47, 10.7], [-0.0, 8.81, 10.97], [-3.35, 0.08, 11.99], [-0.94, 1.47, 11.99], [-3.35, 2.86, 11.99], [-5.09, 2.94, 12.98], [-2.54, 1.47, 13.3], [-4.29, 4.33, 14.29], [-6.69, 2.94, 14.29], [-4.29, 1.55, 14.29], [-7.62, 4.42, 15.23], [-5.07, 2.95, 15.62], [-3.33, 3.01, 16.59], [-3.49, 0.02, 16.6], [-0.86, 1.43, 16.55], [-2.5, 1.35, 17.72], [-7.67, -4.32, 17.78], [-1.91, 2.91, 18.96], [-4.14, 1.44, 18.82], [-1.67, 0.04, 18.85], [-5.17, 2.94, 19.26], [-5.09, 5.88, 6.91], [-0.8, 1.52, 7.41], [-6.0, -1.46, 7.4], [-0.83, 4.35, 7.41], [-2.54, 4.4, 8.45], [-7.63, -1.47, 8.59], [-6.84, -2.97, 9.68], [-4.19, 4.37, 9.69], [-4.24, -1.41, 9.69], [-5.09, 5.87, 10.7], [-2.55, 4.41, 10.97], [-5.89, 4.49, 11.99], [-3.49, 5.88, 11.99], [-5.89, -1.55, 11.99], [0.0, 2.94, 12.98], [-5.09, -2.94, 13.3], [-6.83, -0.08, 14.29], [-1.6, 2.94, 14.29], [-6.83, -2.86, 14.29], [-2.56, 4.39, 15.27], [-7.62, -1.48, 15.58], [-5.89, -1.39, 16.62], [-6.01, 4.46, 16.55], [-3.39, 5.81, 16.56], [-5.03, -2.83, 17.72], [-2.54, 4.51, 17.89], [-4.3, -1.54, 18.98], [-6.73, -2.94, 18.89], [-4.27, 4.5, 18.78], [-0.12, 2.96, 19.78], [-7.63, 1.47, 6.91], [-3.35, 5.92, 7.41], [-0.91, 7.35, 7.4], [-3.37, -0.06, 7.41], [-5.09, -0.01, 8.45], [-2.54, -1.47, 8.59], [-1.75, 5.85, 9.68], [-6.74, -0.03, 9.69], [-6.79, 3.0, 9.69], [-0.0, 5.87, 10.7], [-5.09, -0.0, 10.97], [-0.8, 4.49, 11.99], [-6.03, 1.47, 11.99], [-0.8, 7.26, 11.99], [-2.54, -1.47, 12.98], [0.0, 5.88, 13.3], [-1.74, -0.08, 14.29], [-4.15, -1.47, 14.29], [-1.74, 5.96, 14.29], [-5.09, -0.0, 15.29], [-2.56, -1.46, 15.59], [-0.78, 7.41, 16.5], [-0.95, 4.37, 16.58], [-5.89, 1.37, 16.58], [-0.05, 5.82, 17.51], [-5.03, -0.07, 17.95], [-6.9, 2.87, 18.56], [-1.57, 5.9, 18.74], [-6.82, 0.12, 18.89], [-0.71, 7.33, 20.0], [-2.97, -1.5, 31.55], [-0.43, 7.31, 30.83], [-1.7, 0.7, 30.08], [-2.98, -1.5, 29.08], [-0.43, 7.32, 28.17], [-1.71, 0.7, 27.28], [-2.98, -1.5, 26.32], [-0.44, 7.33, 25.41], [-1.7, 0.73, 24.49], [-2.97, -1.49, 23.58], [-0.44, 7.35, 22.7], [-1.67, 0.73, 21.77], [-3.16, -1.46, 20.82], [-2.97, 2.9, 31.55], [-0.43, 2.9, 30.83], [-1.7, 5.11, 30.08], [-2.98, 2.91, 29.08], [-0.43, 2.91, 28.17], [-1.71, 5.11, 27.28], [-2.98, 2.91, 26.32], [-0.43, 2.92, 25.41], [-1.71, 5.12, 24.48], [-2.97, 2.92, 23.59], [-0.39, 2.94, 22.69], [-1.68, 5.13, 21.78], [-2.84, 2.92, 20.94], [-6.79, -3.71, 31.55], [-4.25, 5.11, 30.83], [-5.52, -1.5, 30.08], [-6.79, -3.71, 29.08], [-4.25, 5.11, 28.17], [-5.52, -1.5, 27.28], [-6.8, -3.7, 26.32], [-4.24, 5.12, 25.4], [-5.5, -1.49, 24.51], [-6.79, -3.7, 23.61], [-4.22, 5.14, 22.67], [-5.52, -1.46, 21.88], [-6.71, -3.67, 20.93], [-6.79, 0.7, 31.55], [-4.25, 0.7, 30.83], [-5.52, 2.91, 30.08], [-6.79, 0.7, 29.08], [-4.25, 0.7, 28.17], [-5.52, 2.91, 27.28], [-6.8, 0.7, 26.32], [-4.24, 0.72, 25.4], [-5.51, 2.93, 24.52], [-6.79, 0.73, 23.62], [-4.21, 0.75, 22.67], [-5.51, 2.93, 21.82], [-6.73, 0.74, 20.95]], "largest_force_eV_per_A": 0.058}, "notes_on_the_results": {"warnings": ["The joined cell has rearranged, moving an atom of Ti in Ti₂O₃ by 1.8 Å, and another search could end elsewhere."]}, "run_times": ["structure search with the learned potential PET-MAD and D3 (142 atoms): 220 s on 16 vCPUs (AMD EPYC).", "r²SCAN+rVV10 relaxation of a slab in our DFT code, 2 runs (52 to 142 atoms): 50 to 314 s each on 16 vCPUs (AMD EPYC).", "r²SCAN+rVV10 single point of a slab in our DFT code, 2 runs (52 to 142 atoms): 57 to 308 s each on 16 vCPUs (AMD EPYC).", "r²SCAN+rVV10 relaxation of a slab in our DFT code (90 atoms): 213 s on 16 vCPUs (Intel Xeon).", "r²SCAN+rVV10 single point of a slab in our DFT code (90 atoms): 263 s on 16 vCPUs (AMD EPYC)."]}